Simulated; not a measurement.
{"what": "the N 1s, Si 2p and O 1s XPS lines at a defect", "defect": "one of the stack's own Si–Si bonds", "passivant": "N", "place": "1.2 Å into the Si from interface 1, Si(001) under nitrided SiO₂", "stack": "nitrided SiO₂ on Si(001)", "series": ["XPS lines: the passivants of one bond (at Si128–Si129, one of the stack's own Si–Si bonds) in a stack of nitrided SiO₂ on Si(001), by the passivant"], "model": "The clean cell has 262 atoms and is 12.2 × 12.2 Å in the plane. It repeats 18 Å of Si and 12 Å of amorphous SiO₂, with no vacuum. In the plane the Si has r²SCAN's lattice constant (a = 5.444 Å). The film is one small, fully bonded network of about 2.3 g/cm³, which stands in for the glass. It has six N atoms near interface 1 and three near interface 2, but its band edges and permittivity are taken as the pure oxide's. The channel's atoms with one, two and three bonds to O or N number 4, 4 and 2 at interface 1, and 4, 6 and 1 at interface 2. The cell is one of 48 networks that were annealed by switching bonds under a model of springs, with five H atoms on chosen sorts of site. The learned potential PET-MAD relaxed the lowest, and r²SCAN chose among eight for a low energy, a clean gap, a small field in the channel and a usual density. The cell was aged until 47 anneals and pushes with PET-MAD proposed nothing that r²SCAN put 0.01 eV lower. r²SCAN then relaxed its atoms and its period. A real interface has many local structures, and this is only one.", "method": "XPS binding energies by ΔSCF in VASP 6.6.1, with plane waves to 420 eV and PAW potentials, in the screened hybrid HSE06, the meta-GGA r²SCAN and the GGA PBEsol, each self-consistent. A binding energy is the total energy with one core electron taken from one atom, less the ground state's, with the atoms held. The valence electrons relax about the hole. The hole is spherical and has no spin, and the other core electrons are frozen, so there are no multiplets, spin–orbit splittings, satellites or widths. The structures were relaxed beforehand in our DFT code's HSE06. The runs have the one k-point (¼, ¼, ¼). The electron leaves the cell, and the hole's periodic images are removed by this study's own solution of Komsa and Pasquarello's model, with the layers' calculated optical permittivities. That leaves a lone hole at its nearest interface, with the thick layer on each side going on for ever, and with any layer of under 8.5 Å between them as it is. No layer has free carriers. The defect has the lowest form that a search found near its site, from starts that were built by rule or proposed by learned potentials. It's named as it was built, and its bonds show what it became. Only a few of the added and near atoms have a hole. Most near ones were picked for a bond to an added atom or for the largest change of their potential in our DFT code, so they aren't typical. Each charge has the spin that a search for lower electronic states found in our DFT code, and keeps it with the hole. Of the charges that stayed at the defect, those given are up to three that HSE06 has lowest as the Fermi level crosses the gap of Si, with the one at its top, and the neutral one of a bare O vacancy. None under −4 was tried, and those over +4 only for some impurities and added protons. The defect's own images are removed by that model too, with static permittivities, and its cell is lined up with the clean stack at the far atoms. The PAW files are H, N, O and Si_GW. VASP's warning from BRMIX comes once, as a charged cell's run starts from neutral atoms' densities, and is harmless there. Where mixing didn't settle, a run went on by direct minimisation, and any error from FEXCP is that first try's.", "known_errors": "Against measurements, this study's HSE06 values (r²SCAN's at metals) were off on average by 0.32 eV (28.4%) in 55 shifts of atoms at interfaces or defects (with the right sign in 50 of the 51 of 0.3 eV or more), 0.33 eV (12.1%) in 16 shifts between layers (with the right sign in 16 of the 16 of 0.3 eV or more) and 0.42 eV (42% of a typical shift of 1 eV) in 38 lines counted from another element's or from a metal's Fermi level. Our marks are 25% with nine right signs in ten for each of the first two groups, and 0.5 eV for the third. By those, the first misses. Without GeO₂'s values, whose miss led us to change Ge's PAW file, the first group was 0.29 eV (26.6%) off, and the first misses. 49 more measured values have no calculated one. A measured peak's assignment to a bonding is itself often inferred, and some were measured on another shell, as Ga's and Ge's 3d. Of the shifts in the first two groups, Si's 36 were 0.20 eV (10.8%) off; O's 12 were 0.50 eV (32.1%) off. As a test of the frozen core, HSE06's shifts between gas molecules were set against all-electron ΔSCF in PySCF: N 1s was, on average over 5 shifts, 0.07 eV (2%) off; Si 2p was, on average over 5 shifts, 0.26 eV (12%) too large; O 1s was, on average over 15 shifts, 0.02 eV (1%) off. In r²SCAN, a cell of twice the area moved six shifts in three clean stacks by up to 0.04 eV (4% of a shift of 1 eV), and a 4 × 4 mesh of k-points by up to 0.01. A shift between two layers includes this model's interface dipole. Its error can only be judged from the band offsets, which have the functional's own error too. Over this study's defects the size checks average 0.02, 0.03 and 0.07 eV at charges 0, ±1 and ±2 (about 9, 3 and 6% of the initial-state changes), though far-reaching forms have none. At ±3 and ±4, where few have one, the correction for the defect's images averages 0.4 eV (25%). No higher charge has one, so those are the least sure. ", "notes": ["An unpaired electron splits the lines of the atoms that it lies on, and the values are of the mean.", "No value is given where it wasn't run, as r²SCAN's hole had drawn electrons into an empty level. That is so in HSE06 for N263 in charge 0.", "No value is given where the hole pulls an empty level under the filled ones, and draws electrons into it, which sudden photoemission need not do. That is so in r²SCAN and PBEsol for N263 in charge 0, and in HSE06 and r²SCAN for Si128 in charge 0 and Si129 in charge 0.", "No value is given where the far atoms' levels don't move as a lone hole would move them, so that its images can't be removed. That is so in PBEsol for Si128 in charge 0 and Si129 in charge 0."], "conventions": "A shift is positive where the binding energy is higher, and counts from a layer's mean line in the clean stack: Si 2p from that of the Si and O 1s from that of the amorphous SiO₂. A mean line is that of the layer's regular inner atoms, with their mean initial state and the mean screening of up to three of them. A shift's initial-state part is that of the core's Kohn–Sham level in the ground state, and its final-state part is the rest, which comes from how the hole is screened. Each binding energy is calculated as a difference from the same line in a gas, and put on an absolute scale by the measured N 1s at 405.56 eV in NH₃ (as given in Huang, J. Chem. Theory Comput., 20, 7990, 2024), Si 2p at 107.3 eV in SiH₄ (as given in Ozaki, arXiv:1607.05544, 2016) and O 1s at 539.9 eV in H₂O (as given in Huang, J. Chem. Theory Comput., 20, 7990, 2024). A shift uses no measured value. The valence edge of Si is its bulk's, at the layer's middle in the clean stack, in each functional's own bands, and a crystal's includes spin–orbit coupling. Its distance from this cell's last filled level is our DFT code's, with r²SCAN's for PBEsol. A measurement from the Fermi level is higher by that level's height over the edge. An IAO charge is an atom's charge in our DFT code's intrinsic atomic orbitals, in HSE06, without the hole. Atoms keep their numbers in the clean stack. A depth counts from the plane that divides two layers, which an interface's own atoms can lie on either side of. Both interfaces are Si(001) under nitrided SiO₂. Added atoms follow the last. A change is an atom's binding energy with the defect, less its own in the clean stack. Places in Å count from the defect's centre, with z across the layers.", "mean_lines_of_the_clean_stack": [{"line": "Si 2p", "layer": "Si", "inner_atoms": 90, "of_which_a_hole_counts_in_the_mean": 1, "shift_eV": "the zero", "Si 2p binding energy from the valence edge of Si, eV": {"HSE06": 99.14, "r²SCAN": 99.28, "PBEsol": 99.6}, "standard_deviation_of_their_initial_state_shifts_in_PBEsol_eV": 0.07, "slope_of_the_layer's_initial_state_shifts_along_z_in_PBEsol_eV_per_nm": 0.01, "part of the line that is screening by the other layers, in the continuum model, eV": 0.02}, {"line": "Si 2p", "layer": "amorphous SiO₂", "inner_atoms": 15, "of_which_a_hole_counts_in_the_mean": 3, "shift_eV": {"HSE06": 4.03, "r²SCAN": 4.15, "PBEsol": 3.76}, "Si 2p binding energy from the valence edge of Si, eV": {"HSE06": 103.17, "r²SCAN": 103.43, "PBEsol": 103.36}, "standard_deviation_of_their_initial_state_shifts_in_PBEsol_eV": 0.15, "slope_of_the_layer's_initial_state_shifts_along_z_in_PBEsol_eV_per_nm": -0.05, "part of the line that is screening by the other layers, in the continuum model, eV": -0.24}, {"line": "O 1s", "layer": "amorphous SiO₂", "inner_atoms": 36, "of_which_a_hole_counts_in_the_mean": 3, "shift_eV": "the zero", "O 1s binding energy from the valence edge of Si, eV": {"HSE06": 532.2, "r²SCAN": 532.53, "PBEsol": 532.69}, "standard_deviation_of_their_initial_state_shifts_in_PBEsol_eV": 0.14, "slope_of_the_layer's_initial_state_shifts_along_z_in_PBEsol_eV_per_nm": -0.05, "part of the line that is screening by the other layers, in the continuum model, eV": -0.22}], "the_same_atoms_in_the_clean_stack": [{"atom": "Si128", "place": "1.2 Å into the Si from interface 1", "bonds_angstrom": {"N142": 1.764, "Si117": 2.351, "Si112": 2.376, "Si129": 2.515}, "iao_charge": 0.41, "Si 2p shift, eV": {"HSE06": 0.82, "r²SCAN": 0.82, "PBEsol": 0.72}, "parts_of_PBEsol's_shift_eV": {"initial_state": 0.52, "final_state": 0.2}}, {"atom": "Si129", "place": "1.3 Å into the Si from interface 1", "bonds_angstrom": {"O240": 1.677, "Si118": 2.355, "Si119": 2.355, "Si128": 2.515}, "iao_charge": 0.53, "Si 2p shift, eV": {"HSE06": 1.1, "r²SCAN": 1.1, "PBEsol": 0.98}, "parts_of_PBEsol's_shift_eV": {"initial_state": 0.73, "final_state": 0.25}}, {"atom": "O228", "place": "1.4 Å into the amorphous SiO₂ from interface 1", "bonds_angstrom": {"Si174": 1.627, "Si157": 1.636}, "bond_angles_degrees": [164], "iao_charge": -0.91, "O 1s shift, eV": {"HSE06": -0.2, "r²SCAN": -0.21, "PBEsol": -0.23}, "parts_of_PBEsol's_shift_eV": {"initial_state": 0.34, "final_state": -0.57}}], "with_the_defect": [{"charge": "0", "net_spin_moment_mu_B": 1, "hirshfeld_spins_in_dft's_HSE06": {"N263": 0.32}, "Fermi levels at which our DFT code's HSE06 has it lowest of the charges that stayed at the defect, in eV over the valence edge of Si where that layer comes nearest, in a gap of 1.13 eV": [0.0, 0.25], "place": "1.2 Å into the Si from interface 1", "new_bonds_angstrom": {"Si128–N263": 1.64, "Si129–N263": 1.63}, "broken_bonds_angstrom": {"Si128–Si129": 3.26}, "atoms_with_a_hole": [{"atom": "N263", "which": "added", "place": "1.1 Å into the Si from interface 1", "bonds_angstrom": {"Si129": 1.631, "Si128": 1.642}, "bond_angles_degrees": [168], "iao_charge": -1.01}, {"atom": "Si128", "which": "bonded to the added N", "place": "1.2 Å into the Si from interface 1", "bonds_angstrom": {"N263": 1.642, "N142": 1.744, "Si117": 2.362, "Si112": 2.382}, "iao_charge": 0.87}, {"atom": "Si129", "which": "bonded to the added N", "place": "1.2 Å into the Si from interface 1", "bonds_angstrom": {"N263": 1.631, "O240": 1.661, "Si118": 2.36, "Si119": 2.361}, "iao_charge": 0.96}, {"atom": "O228", "which": "2.9 Å from the defect's centre", "place": "1.3 Å into the amorphous SiO₂ from interface 1", "bonds_angstrom": {"Si174": 1.629, "Si157": 1.647}, "bond_angles_degrees": [168], "iao_charge": -0.89, "O 1s shift, eV": {"HSE06": -0.36, "r²SCAN": -0.44, "PBEsol": -0.47}, "parts_of_PBEsol's_shift_eV": {"initial_state": 0.18, "final_state": -0.65}, "change_eV": {"HSE06": -0.17, "r²SCAN": -0.23, "PBEsol": -0.25}, "parts_of_PBEsol's_change_eV": {"initial_state": -0.16, "final_state": -0.09}}], "near_atoms_angstrom": {"N263": [0.07, 0.02, 0.09], "Si129": [-0.52, 1.54, -0.05], "Si128": [0.45, -1.57, -0.04], "N142": [0.22, -2.3, 1.53], "O240": [-0.95, 2.21, 1.41], "O228": [-1.49, -0.14, 2.52], "Si119": [1.3, 2.42, -1.27], "Si118": [-2.41, 1.16, -1.41], "Si117": [-1.25, -2.38, -1.46], "Si112": [2.48, -1.28, -1.26], "Si157": [-1.24, -1.76, 2.34], "Si110": [1.86, 0.56, -2.63], "Si108": [-1.75, -0.58, -2.83], "Si174": [-1.41, 1.46, 2.78], "Si127": [-3.13, -2.22, -0.04], "Si124": [-4.0, 0.02, -0.12], "N138": [-2.55, -2.62, 1.62], "Si160": [1.46, -2.94, 2.53], "H132": [1.09, -4.01, 0.16], "O210": [1.59, -1.78, 3.66], "O195": [2.85, -3.04, 1.7]}, "PBEsol's initial-state changes of the near atoms' lines, with no hole, eV": {"Si129 2p": -0.51, "Si128 2p": -0.46, "N142 1s": -0.32, "O240 1s": -0.18, "O228 1s": -0.16, "Si119 2p": -0.04, "Si118 2p": -0.03, "Si117 2p": -0.05, "Si112 2p": -0.07, "Si157 2p": 0.01, "Si110 2p": 0.04, "Si108 2p": 0.04, "Si174 2p": -0.1, "Si127 2p": -0.01, "Si124 2p": 0.03, "N138 1s": -0.04, "Si160 2p": -0.25, "O210 1s": -0.06, "O195 1s": -0.08}}, {"charge": "−1", "net_spin_moment_mu_B": 0, "Fermi levels at which our DFT code's HSE06 has it lowest of the charges that stayed at the defect, in eV over the valence edge of Si where that layer comes nearest, in a gap of 1.13 eV": [0.25, 1.13], "place": "1.0 Å into the Si from interface 1", "new_bonds_angstrom": {"Si128–N263": 1.72, "Si129–N263": 1.7, "Si157–N263": 1.93}, "broken_bonds_angstrom": {"Si128–Si129": 3.12}, "atoms_with_a_hole": [{"atom": "N263", "which": "added", "place": "0.6 Å into the Si from interface 1", "bonds_angstrom": {"Si129": 1.702, "Si128": 1.723, "Si157": 1.929}, "bond_angles_degrees": [91, 131, 137], "iao_charge": -1.1, "N 1s binding energy from the valence edge of Si, eV": {"HSE06": 395.56, "r²SCAN": 395.81, "PBEsol": 396.23}}, {"atom": "Si128", "which": "bonded to the added N", "place": "1.3 Å into the Si from interface 1", "bonds_angstrom": {"N142": 1.711, "N263": 1.723, "Si117": 2.323, "Si112": 2.368}, "iao_charge": 0.86, "Si 2p shift, eV": {"HSE06": 0.22, "r²SCAN": 0.27, "PBEsol": 0.2}, "parts_of_PBEsol's_shift_eV": {"initial_state": -0.33, "final_state": 0.53}, "change_eV": {"HSE06": -0.6, "r²SCAN": -0.54, "PBEsol": -0.52}, "parts_of_PBEsol's_change_eV": {"initial_state": -0.85, "final_state": 0.33}}, {"atom": "Si129", "which": "bonded to the added N", "place": "1.1 Å into the Si from interface 1", "bonds_angstrom": {"O240": 1.66, "N263": 1.702, "Si118": 2.325, "Si119": 2.422}, "iao_charge": 0.98, "Si 2p shift, eV": {"HSE06": 0.92, "r²SCAN": 0.96, "PBEsol": 0.83}, "parts_of_PBEsol's_shift_eV": {"initial_state": 0.25, "final_state": 0.58}, "change_eV": {"HSE06": -0.18, "r²SCAN": -0.14, "PBEsol": -0.15}, "parts_of_PBEsol's_change_eV": {"initial_state": -0.48, "final_state": 0.33}}, {"atom": "O228", "which": "3.0 Å from the defect's centre", "place": "1.6 Å into the amorphous SiO₂ from interface 1", "bonds_angstrom": {"Si174": 1.592, "Si157": 1.714}, "bond_angles_degrees": [144], "iao_charge": -0.91, "O 1s shift, eV": {"HSE06": -1.84, "r²SCAN": -1.82, "PBEsol": -1.72}, "parts_of_PBEsol's_shift_eV": {"initial_state": -1.09, "final_state": -0.63}, "change_eV": {"HSE06": -1.64, "r²SCAN": -1.61, "PBEsol": -1.49}, "parts_of_PBEsol's_change_eV": {"initial_state": -1.43, "final_state": -0.06}}], "near_atoms_angstrom": {"N263": [-0.24, -0.1, 0.39], "Si129": [-0.41, 1.51, -0.12], "Si128": [0.65, -1.41, -0.28], "Si157": [-0.86, -1.2, 1.85], "N142": [0.55, -2.22, 1.23], "O240": [-0.76, 2.43, 1.22], "O228": [-1.44, 0.24, 2.58], "Si117": [-0.97, -2.19, -1.74], "Si118": [-2.17, 1.39, -1.62], "Si119": [1.45, 2.47, -1.34], "Si112": [2.68, -1.02, -1.43], "N138": [-2.21, -2.24, 1.29], "Si108": [-1.52, -0.36, -3.05], "Si174": [-1.25, 1.82, 2.65], "Si127": [-2.84, -1.95, -0.33], "Si110": [2.1, 0.78, -2.85], "Si124": [-3.78, 0.24, -0.38], "O214": [-0.65, -1.85, 3.42], "Si160": [1.76, -2.73, 2.28], "H132": [1.37, -3.79, -0.15], "O195": [3.18, -2.89, 1.49]}, "PBEsol's initial-state changes of the near atoms' lines, with no hole, eV": {"Si129 2p": -0.48, "Si128 2p": -0.85, "Si157 2p": -0.58, "N142 1s": -1.41, "O240 1s": -0.55, "O228 1s": -1.43, "Si117 2p": -0.58, "Si118 2p": -0.49, "Si119 2p": -0.21, "Si112 2p": -0.42, "N138 1s": -0.82, "Si108 2p": -0.25, "Si174 2p": -0.98, "Si127 2p": -0.57, "Si110 2p": -0.21, "Si124 2p": -0.41, "O214 1s": -1.36, "Si160 2p": -1.02, "O195 1s": -0.54}}], "agreement_of_the_functionals_on_the_changes": {"margin": 0.1, "all methods": {"on_each_atom's_sign": {"agree": 4, "disagree": 0}, "on_each_pair's_order": {"agree": 5, "disagree": 0, "too_close_to_tell": 1}}, "r²SCAN against HSE06": {"on_each_atom's_sign": {"agree": 4, "disagree": 0}, "on_each_pair's_order": {"agree": 5, "disagree": 0, "too_close_to_tell": 1}, "mean_difference": 0.0175, "mean_absolute_difference_as_percent_of_the_mean_size": 7.3, "mean_absolute_difference_in_changes_between_atoms_as_percent_of_their_mean_size": 7.7}, "PBEsol against HSE06": {"on_each_atom's_sign": {"agree": 4, "disagree": 0}, "on_each_pair's_order": {"agree": 5, "disagree": 0, "too_close_to_tell": 1}, "mean_difference": 0.045, "mean_absolute_difference_as_percent_of_the_mean_size": 13.1, "mean_absolute_difference_in_changes_between_atoms_as_percent_of_their_mean_size": 15.3}}, "median minutes for one hole on 32 CPUs, with each functional starting from the last one's orbitals": {"PBEsol": 4.2, "r²SCAN": 5.4, "HSE06": 23.0}, "run_times": ["single points of the ground state in VASP, in PBEsol, then r²SCAN, then HSE06, 3 runs (262 to 263 atoms): 1,895 to 4,652 s each on 32 vCPUs (AMD EPYC, Intel Xeon).", "single points with a core hole in VASP, in PBEsol, then r²SCAN, then HSE06, 17 runs (262 to 263 atoms): 1,313 to 4,492 s each on 32 vCPUs (AMD EPYC, Intel Xeon).", "single points with a core hole in VASP, in PBEsol, then r²SCAN (263 atoms): 1,268 s on 32 vCPUs (AMD EPYC)."]}